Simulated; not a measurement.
{"conductor": "Al (fcc)", "boundary": "Σ9 (5 5 11)/(1 1 13)[1-10] asymmetric tilt boundary", "disorientation_deg": 38.9, "series": ["The resistance of grain boundaries in Al (fcc): the misorientation of the (114) twin, on other planes through [1-10]", "The resistance of the Σ9 (5 5 11)/(1 1 13)[1-10] asymmetric tilt boundary in cubic conductors"], "method": "Landauer transmission at zero bias between two semi-infinite perfect crystals, from plane-wave PAW DFT in our DFT code, in r²SCAN, PBEsol and LAK (the meta-GGA of Lebeda, Aschebrock and Kümmel), all on one structure. The junction's potential comes from a slab of 187 atoms, with about 15 Å or more of each crystal, k-points that span 38 Å or more, a Gaussian smearing of 0.1 eV and no search for lower electronic states. Each crystal's potential comes from a bulk run of its own. The plane waves fade out smoothly around 300 eV in r²SCAN, 300 eV in PBEsol and 570 eV in LAK. The conductance per area, G, is averaged over the electrons' energies at 300 K, with the atoms at rest, and is summed over 430 inequivalent k-points in r²SCAN, which the program refined. With G₁ and G₂ the perfect crystals' ballistic conductances, the specific resistance is 1/G − (1/G₁ + 1/G₂)/2, a formula that takes the arriving electrons' directions to be randomised. 1 fΩ m² is 10⁻¹⁵ Ω m². In r²SCAN, PBEsol and LAK we left out the program's second self-consistent run, at 300 K and on refined k-points.", "structure_found_by": "The clean boundary is flat, ordered and at 0 K. 1,838 trials on interatomic potentials, ranked by the learned potential PET-MAD, proposed its forms. r²SCAN relaxed the best in a periodic bicrystal, whose boundaries are about 15 Å apart, and this is the lowest that ended soundly, or the simplest that ties with it. It was then set between two perfect crystals at r²SCAN's lattice, which were held at the offset of that bicrystal's grains, and r²SCAN relaxed the 27 Å between them again, in a slab with about 7 Å or more of each.", "tests": "On 15 ordered grain boundaries in 11 conductors, 25 Å of each crystal in the slab changed the resistance by at most 0.5%. Relaxing a region about 10 Å thicker around each of those boundaries changed its resistance by at most 2%. As a second code, SIESTA with TBtrans repeated 200 of our smaller ordered boundaries in PBEsol, on the same structures and by the same formula. Of those, 95 had a guest, and 183 were drawn at random. It gave no result on 2 more. Our DFT code's whole resistance differed from SIESTA's by a median 1.3%, and by at most 20%.", "lab_check": "This method missed its lab check. As a share of what measured polycrystals show for each boundary crossed, which is itself uncertain by up to twofold, the median resistance of clean coincidence boundaries was about 90% in Al, 20% in Cu and 20% in Ni. Against less certain measurements it was about 50% in Au and 80% in Mo. Aluminium's coherent twin resisted 9 times as much as in its one measurement, in each of two programs. Earlier studies by this method missed too, as real boundaries in bulk metals resisted more than the calculated ones.", "doubts": ["Some of these results are doubtful; see the notes after them."], "results": {"r²SCAN": {"specific_resistance_fOhm_m2": 0.326, "conductance_per_fOhm_m2": 0.9809, "perfect_crystal's_ballistic_conductance_per_fOhm_m2": {"lower grain": 1.43, "upper grain": 1.46}, "percent_of_channels_reflected": {"lower grain": 31.3, "upper grain": 32.6}, "percent_that_must_reflect_for_want_of_a_channel_at_the_same_wavevector_of_this_cell": {"lower grain": 5.0, "upper grain": 7.0}, "program's_estimate_of_the_k_sum's_error_in_the_conductance_percent": 0.6}, "PBEsol": {"specific_resistance_fOhm_m2": 0.285, "conductance_per_fOhm_m2": 1.059, "perfect_crystal's_ballistic_conductance_per_fOhm_m2": {"lower grain": 1.5, "upper grain": 1.53}, "percent_of_channels_reflected": {"lower grain": 29.4, "upper grain": 30.9}, "percent_that_must_reflect_for_want_of_a_channel_at_the_same_wavevector_of_this_cell": {"lower grain": 5.0, "upper grain": 7.0}, "program's_estimate_of_the_k_sum's_error_in_the_conductance_percent": 0.7}, "LAK": {"specific_resistance_fOhm_m2": 0.336, "conductance_per_fOhm_m2": 0.96, "perfect_crystal's_ballistic_conductance_per_fOhm_m2": {"lower grain": 1.4, "upper grain": 1.43}, "percent_of_channels_reflected": {"lower grain": 31.5, "upper grain": 33.0}, "percent_that_must_reflect_for_want_of_a_channel_at_the_same_wavevector_of_this_cell": {"lower grain": 5.0, "upper grain": 7.0}, "program's_estimate_of_the_k_sum's_error_in_the_conductance_percent": 0.6}}, "range_across_methods_as_percent_of_their_mean": 16.2, "resistivity_that_one_such_boundary_across_a_line_every_10_nm_would_add_uOhm_cm": {"r²SCAN": 3.26, "PBEsol": 2.85, "LAK": 3.36}, "copper_calculated_likewise": {"boundary": "Σ9 (5 5 11)/(1 1 13)[1-10] asymmetric tilt boundary", "specific_resistance_fOhm_m2": {"r²SCAN": 0.124, "PBEsol": 0.124, "LAK": 0.128}, "this_boundary's_over_that": {"r²SCAN": 2.6, "PBEsol": 2.3, "LAK": 2.6}}, "the_boundary": {"about": "In r²SCAN, for the clean boundary in the periodic bicrystal. A bond joins atoms within 3.41 Å. An atom is disturbed if its neighbours lie, as a root mean square, over a tenth of the shortest bond from their places in either grain. The grains are distorted even in their middles, so the bicrystal's two boundaries interact. ", "lattice_constants_A": [3.995, 3.995, 3.995], "energy_J_m2": 0.524, "excess_volume_A3_per_A2": 0.27, "repeat's_area_A2": 52.2, "the_boundary's_plane_is": "no mirror or glide plane", "disturbed_atoms_per_nm2": 30.7, "net_bonds_missing_per_nm2": 9.6, "shortest_distances_A": {"bicrystal": {"Al–Al": 2.64}, "bulk": {"Al–Al": 2.82}}}, "its_electrons": {"method": "r²SCAN", "percent_reflected_at_0.15_eV_below_the_Fermi_level_at_it_and_0.15_eV_above": [30, 32, 32]}, "structure": {"repeat_in_the_plane_A": [[2.8246, 0.0, 0.0], [-1.4123, 18.4685, 0.0]], "lower_crystal": {"fills_the_heights_below_A": 0.893, "vectors_A": [[-2.8246, 0.0, 0.0], [1.4123, -18.4685, 0.0], [0.0, -6.9122, 0.3055]], "atoms_A": [["Al", 1.412, 3.456, 6.85]]}, "atoms_between_A": [["Al", 0.0, 5.508, 1.051], ["Al", 1.412, 17.072, 1.36], ["Al", 1.412, 10.155, 1.66], ["Al", 1.412, 3.246, 1.972], ["Al", 0.0, 14.807, 2.267], ["Al", 0.0, 7.887, 2.582], ["Al", 0.0, 0.987, 2.888], ["Al", 1.412, 12.538, 3.178], ["Al", 1.412, 5.621, 3.505], ["Al", 0.0, 17.187, 3.802], ["Al", 0.0, 10.263, 4.097], ["Al", 0.0, 3.357, 4.42], ["Al", 1.412, 14.921, 4.709], ["Al", 1.412, 7.991, 5.031], ["Al", 1.412, 1.095, 5.335], ["Al", 0.0, 12.644, 5.602], ["Al", 0.0, 5.725, 5.953], ["Al", 1.412, 17.298, 6.243], ["Al", 1.412, 10.36, 6.524], ["Al", 1.412, 3.464, 6.868], ["Al", 0.0, 15.028, 7.149], ["Al", 0.0, 8.085, 7.492], ["Al", 0.0, 1.194, 7.791], ["Al", 1.412, 12.744, 8.019], ["Al", 1.412, 5.823, 8.424], ["Al", 0.0, 17.398, 8.698], ["Al", 0.0, 10.454, 8.951], ["Al", 0.0, 3.554, 9.323], ["Al", 1.412, 15.137, 9.602], ["Al", 1.412, 8.174, 9.972], ["Al", 1.412, 1.283, 10.252], ["Al", 0.0, 12.859, 10.419], ["Al", 0.0, 5.914, 10.889], ["Al", 1.412, 17.512, 11.157], ["Al", 1.412, 10.552, 11.347], ["Al", 1.412, 3.619, 11.761], ["Al", 0.0, 15.333, 12.083], ["Al", 0.0, 8.282, 12.53], ["Al", 0.0, 1.324, 12.736], ["Al", 1.412, 13.095, 12.758], ["Al", 1.412, 5.943, 13.358], ["Al", 0.0, 10.876, 13.648], ["Al", 0.0, 17.656, 13.714], ["Al", 0.0, 3.549, 14.169], ["Al", 1.412, 15.353, 14.596], ["Al", 1.412, 12.623, 15.344], ["Al", 0.0, 7.244, 15.395], ["Al", 1.412, 9.669, 15.596], ["Al", 1.412, 1.554, 15.738], ["Al", 1.412, 4.801, 16.064], ["Al", 0.0, 17.195, 16.398], ["Al", 0.0, 14.418, 16.903], ["Al", 0.0, 11.513, 17.375], ["Al", 0.0, 8.779, 17.756], ["Al", 0.0, 3.182, 17.883], ["Al", 0.0, 6.093, 17.976], ["Al", 0.0, 0.425, 18.133], ["Al", 1.412, 16.091, 18.637], ["Al", 1.412, 13.261, 19.072], ["Al", 1.412, 10.437, 19.522], ["Al", 1.412, 7.621, 19.84], ["Al", 1.412, 4.763, 19.945], ["Al", 1.412, 2.005, 20.085], ["Al", 0.0, 17.718, 20.417], ["Al", 0.0, 14.922, 20.838], ["Al", 0.0, 12.108, 21.25], ["Al", 0.0, 9.26, 21.617], ["Al", 0.0, 6.391, 21.864], ["Al", 0.0, 3.591, 22.051], ["Al", 0.0, 0.83, 22.298], ["Al", 1.412, 16.53, 22.642], ["Al", 1.412, 13.733, 23.024], ["Al", 1.412, 10.903, 23.378], ["Al", 1.412, 8.043, 23.684], ["Al", 1.412, 5.213, 23.948], ["Al", 1.412, 2.424, 24.191], ["Al", 0.0, 18.125, 24.487], ["Al", 0.0, 15.344, 24.826], ["Al", 0.0, 12.529, 25.166], ["Al", 0.0, 9.693, 25.484], ["Al", 0.0, 6.858, 25.778], ["Al", 0.0, 4.043, 26.063], ["Al", 0.0, 1.254, 26.349], ["Al", 1.412, 16.941, 26.662], ["Al", 1.412, 14.14, 26.979], ["Al", 1.412, 11.323, 27.289], ["Al", 1.412, 8.5, 27.591], ["Al", 1.412, 5.681, 27.886], ["Al", 1.412, 2.876, 28.185]], "upper_crystal": {"fills_the_heights_above_A": 28.346, "vectors_A": [[2.8246, 0.0, 0.0], [-1.4123, 18.4685, 0.0], [0.0, -2.8081, 0.3055]], "atoms_A": [["Al", 1.412, 22.112, 22.084]]}}, "notes_on_the_results": {"doubts": ["The bicrystal in which it was searched was distorted even in its grains' middles, so thicker grains may have another form."]}, "run_times": ["r²SCAN relaxation between two leads, in our DFT code (135 atoms): 11 s on one H100.", "r²SCAN transmission in our DFT code (187 atoms): 751 s on 32 vCPUs (AMD EPYC).", "PBEsol transmission in our DFT code (187 atoms): 978 s on 32 vCPUs (AMD EPYC).", "LAK transmission in our DFT code (187 atoms): 5,007 s on 32 vCPUs (Intel Xeon)."]}